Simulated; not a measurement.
{"formula": "Mg2P2Se6", "space_group": "R-3", "property": "point defect", "of": {"defect": "interstitial H"}, "method": {"name": "r²SCAN+rVV10 supercell at one k-point, searched from several starting structures in PBEsol, corrected for its size, and set against HSE06's band edges", "program": "VASP 6.6.1, with our DFT code for the band edges and the permittivity, and pydefect 0.10.1 for the correction", "known_error": "Hydrogen's levels were 0.07 eV from measured ones on average in eight semiconductors, though in wide gaps it came out deep where a shallow state is also seen; formation energies were 0.5 eV off for Schottky and Frenkel pairs, nearly all in halides, and a like calculation of neutral oxygen vacancies was 0.8 eV off."}, "notes": ["Charges from +1 to −1 were calculated, in a supercell of 50 atoms whose images lie 10.0 Å apart. There, at one mean-value k-point, away from Γ, VASP relaxed eleven defect structures with PBEsol, and then, with r²SCAN+rVV10, the best at each charge that the defect held. A relaxation stops, often at its first step in the second functional, once it is predicted to gain under 4 meV more in the first or 8 meV in the second, and that gain is counted. One that runs out of steps may have up to 50 meV left. The size correction (after Kumagai and Oba) uses a static permittivity of 5.0 to 10.5 by axis.", "H₂ is taken as no richer than at 1000 K and 1 bar, and all else is at 0 K.", "Only its likeliest places were calculated, so a lower one may have been missed. Only the nearest neighbours are listed, so longer bonds may be left out. HSE06 often makes so wide a gap too narrow, by a few tenths of an eV or, in the widest, by over 2 eV, so levels may lie further from one edge or both than is given, and one just inside the true gap may be missed. The edges' error also passes into the formation energies of charged states, and of those with a shallow or localised carrier.", "The remaining notes are on the crystal's structure and ground state.", "The gap in r²SCAN+rVV10 is typically 20 to 30% too narrow, by our tests."], "values": {"host_band_gap_eV": 3.01, "stable_charges": [1, -1], "transition_levels": [{"charges": "+1/-1", "above_valence_band_eV": 1.32, "below_conduction_band_eV": 1.69}], "formation_energy_with_fermi_level_at_valence_band_top_eV": {"+1": 0.44, "0": 2.12, "-1": 3.07}, "formation_energy_with_fermi_level_in_mid_gap_eV": 1.57, "growth_for_these_energies": {"favours_the_defect": "most", "chemical_potentials_from_elements_at_0_K_eV": {"H": -0.71}, "in_equilibrium_with": ["H₂ gas at 1000 K and 1 bar"]}}, "structure": {"cell": {"a": 6.394, "c": 20.234}, "sites": [["Mg", "6c", 0, 0, 0.1678], ["P", "6c", 0, 0, 0.4451], ["Se", "18f", 0.0016, 0.3384, 0.2514]], "relaxed_in": "r²SCAN+rVV10", "starting_structure": "a measured one from the Crystallography Open Database"}, "ground_state": {"method": "r²SCAN+rVV10", "program": "our DFT code", "energy_above_hull_meV_per_atom": 0, "magnetic_order": "none"}, "notes_on_the_results": {"notes": ["Aligned by the mean electrostatic potential, HSE06's valence-band top lies 0.33 eV below r²SCAN+rVV10's, and its conduction-band bottom 0.24 eV above r²SCAN+rVV10's, whose gap is 2.44 eV with the supercell's settings. Unless it is said below, a deep level stays put while those edges move, so its depth changes by that edge's shift.", "The level (+1/−1) takes more than one electron at once (negative U), and there the charge 0 lies 0.37 eV higher.", "At a charge of +1, it has 1 Se at 1.54 Å. At a charge of −1, it has 1 P at 1.40 Å.", "At a charge of 0 the defect can capture a hole from the valence-band top, which frees 1.68 eV. Its luminescence isn't settled, since with the atoms held the charge of +1 didn't stay on the defect, so these numbers are only for information. The atoms then rearrange, by 6.2 amu^½ Å in mass-weighted distance, and give 1.49 eV to phonons, so the emission peaks at 0.19 eV. An atom moves by 1.5 Å or more, so that distance is too long if a like site lies nearer. By the forces that set off that motion, the phonons' mean energy is 21 meV, and so the Huang–Rhys factor is 71. That makes the band 0.42 eV wide at half its height in the cold, and 0.67 eV at 300 K. The two states' parabolas cross 0.01 eV up, which is the classical barrier to capture without light. Any error in HSE06's gap passes into these energies. This capture is at the level (+1/0), 1.68 eV above the valence-band top and 1.32 eV below the conduction-band bottom. That isn't among the levels above, since the state at a charge of 0 misses being stable by 0.37 eV where it comes nearest. In that state, with one unpaired electron and 79% of the atoms' spin on one P and three Se, it has 1 P at 1.38 Å, and one P atom has moved 0.8 Å towards it."]}, "run_times": {"this_property": ["Our DFT code, r²SCAN single point, 2 runs (10 atoms): 6 s (50 k-points) and 24 s (196 k-points) on 4 vCPUs (Intel Xeon).", "Our DFT code, r²SCAN single point with band energies, 4 runs (10 atoms): from 7 s (50 k-points, bands at 45 k-points) to 22 s (50 k-points, bands at 65 k-points) on 4 vCPUs, summing to 48 s.", "Our DFT code, HSE06 single point with band energies (10 atoms, 50 k-points, bands at 4 k-points): 74 s on 16 vCPUs (AMD EPYC).", "Our DFT code, r²SCAN DFPT Γ-point phonons, permittivity and Born charges with their ground state (10 atoms, 81 k-points, further k-points of its own for the field's response): 52 s on 16 vCPUs (AMD EPYC).", "pydefect, finite-size charge corrections, 13 runs: 2 to 3 s each on 4 vCPUs, summing to 27 s.", "Its runs, timed or not, include those on the perfect crystal, and any on an element, but not those behind its hull of competing phases."]}}